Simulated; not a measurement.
{"formula": "Mg2GeSiN4", "space_group": "Pmn2_1", "property": "point defect", "of": {"defect": "Ge on Mg's site"}, "method": {"name": "r²SCAN supercell at one k-point, searched from several starting structures in PBEsol, relaxed in VASP, given its energies by single points in our DFT code, corrected for its size, and set against HSE06's band edges", "program": "VASP 6.6.1 for the supercells' structures, with our DFT code for their energies, our DFT code for the band edges and the permittivity, and pydefect 0.10.1 for the correction", "known_error": "This sort of defect wasn't checked systematically, but donors' levels deeper than 0.1 eV were 0.4 eV from measured ones on average, and anion vacancies' 0.6 eV; formation energies were 0.5 eV off for Schottky and Frenkel pairs, nearly all in halides, and a like calculation of neutral oxygen vacancies was 0.8 eV off. All those tests but the oxygen vacancies' had VASP's energies for the supercells, and not our DFT code's. The cells weren't relaxed again in our DFT code, which would usually change the energies only slightly. A capture's relaxation and emission peak are more sensitive to that."}, "notes": ["Charges from +2 to 0 were calculated, in a supercell of 64 atoms whose images lie 9.8 Å apart. There, at one mean-value k-point, away from Γ, VASP relaxed eleven defect structures with PBEsol, and then, with r²SCAN, the best at each charge that the defect held. A relaxation stops, often at its first step in the second functional, once it is predicted to gain under 4 meV more in the first or 8 meV in the second, and that gain is counted. One that runs out of steps may have up to 50 meV left. The size correction (after Kumagai and Oba) uses a static permittivity of 7.2 to 9.1 by axis.", "The remaining notes are on the crystal's structure and ground state.", "The gap in r²SCAN is typically 20 to 30% too narrow, by our tests."], "caution": "Some of these results are doubtful; see the notes after them.", "values": {"host_band_gap_eV": 3.97, "stable_charges": [2, 0], "further_charges_may_be_stable": true, "transition_levels": [{"charges": "+2/0", "above_valence_band_eV": 3.05, "below_conduction_band_eV": 0.92}], "formation_energy_with_fermi_level_at_valence_band_top_eV": {"+2": -1.99, "+1": 1.08, "0": 4.11}, "formation_energy_with_fermi_level_in_mid_gap_eV": 1.98, "growth_for_these_energies": {"favours_the_defect": "most", "chemical_potentials_from_elements_at_0_K_eV": {"Ge": 0.0, "Mg": -0.88}, "in_equilibrium_with": ["the phases into which the crystal would decompose, in its place", "elemental Ge", "N₂ gas at 1000 K and 1 bar", "solid MgGeN₂ from the Materials Project"]}, "opposite_growth": {"chemical_potentials_from_elements_at_0_K_eV": {"Ge": -0.03, "Mg": -0.85}, "in_equilibrium_with": ["the phases into which the crystal would decompose, in its place", "N₂ gas at 1000 K and 1 bar", "solid MgGeN₂ from the Materials Project", "solid Mg₃N₂ from the Materials Project"], "adds_to_formation_energy_eV": 0.05}, "capture_of_a_carrier": {"charge_before": 0, "captures": "hole", "zero_phonon_line_eV": 3.02, "relaxation_energy_eV": 0.96, "mean_phonon_energy_meV": 62, "huang_rhys_factor": 15.4, "classical_barrier_to_nonradiative_capture_eV": 1.12, "emission_peak_if_radiative_eV": 2.07, "emission_width_at_300_K_eV": 0.63}}, "structure": {"cell": {"a": 6.137, "b": 5.701, "c": 5.083}, "sites": [["Mg", "4b", 0.2497, 0.1688, 0], ["Ge", "2a", 0, 0.3494, 0.4904], ["Si", "2a", 0, 0.657, 0.99], ["N", "2a", 0, 0.377, 0.1261], ["N", "2a", 0, 0.6393, 0.6487], ["N", "4b", 0.2395, 0.8121, 0.0858]], "relaxed_in": "r²SCAN", "starting_structure": "a calculated one from the Alexandria database"}, "ground_state": {"method": "r²SCAN", "program": "our DFT code", "energy_above_hull_meV_per_atom": 55, "magnetic_order": "none"}, "notes_on_the_results": {"notes": ["Aligned by the mean electrostatic potential, HSE06's valence-band top lies 0.70 eV below r²SCAN's, and its conduction-band bottom 0.18 eV above r²SCAN's, whose gap is 3.09 eV with the supercell's settings. Unless it is said below, a deep level stays put while those edges move, so its depth changes by that edge's shift.", "The formation energies and levels are from single points in our DFT code with r²SCAN, at the same k-point, on the structures that VASP relaxed: the perfect cell's and the defect's at charges of +2, +1 and 0. The elements' energies are our DFT code's too, as the chemical potentials are. The structures, the spins, the orbitals that decide which states count and the relaxation that follows a capture are VASP's. So are r²SCAN's own gap and band edges above, and the energy by which the perfect crystal traps a carrier, which therefore compares only roughly with the energies here.", "The level (+2/0) takes more than one electron at once, but there the charge +1 lies 0.03 eV higher, so near that a negative U isn't shown.", "At a charge of +2, it has 4 N at 1.89 to 1.94 Å, where Mg had 4 N at 2.03 to 2.11 Å. At a charge of 0, it has 4 N at 2.08 to 2.23 Å, where Mg had 4 N at 2.03 to 2.11 Å, and lies 0.3 Å off the site.", "These energies put the crystal 55 meV per atom above its competing phases of other formulas, so it is taken as level with them, which narrows the chemical potentials' range or fixes them.", "At a charge of 0 the defect can capture a hole from the valence-band top, which frees 3.02 eV. The atoms then move, by 2.2 amu^½ Å in mass-weighted distance, and give 0.96 eV to phonons, so the emission peaks at 2.07 eV. Of that relaxation, 0.22 eV is the correction for the cell's size, mostly for the ions' polarisation beyond it. The motion and its forces are only those within the cell. By the forces that set off that motion, the phonons' mean energy is 62 meV, and so the Huang–Rhys factor is 15. That makes the band 0.57 eV wide at half its height in the cold, and 0.63 eV at 300 K. The two states' parabolas cross 1.1 eV up, which is the classical barrier to capture without light. Any error in HSE06's gap passes into these energies. This capture is at the level (+1/0), 3.02 eV above the valence-band top and 0.95 eV below the conduction-band bottom. That isn't among the levels above, since the state at a charge of +1 misses being stable by 0.03 eV where it comes nearest. In that state, with one unpaired electron and 71% of the atoms' spin on one Ge and two N, it has 4 N at 1.97 to 2.12 Å, where Mg had 4 N at 2.03 to 2.11 Å. Stiff modes rule the phonons' mean energy, so the Huang–Rhys factor is a lower bound. The hole is taken from its band's edge, though by this method it first traps itself in this crystal, by perhaps 0.25 eV, which would lower the zero-phonon line by as much. In our tests in GaN, this method's emission peaks were 0.15 to 0.9 eV too low.", "No run was made at a negative charge, since the search stops where PBEsol shows no level of the defect's own for more electrons, so such a state isn't ruled out.", "N₂ is taken as no richer than at 1000 K and 1 bar, and all else is at 0 K. With the Fermi level less than 0.99 eV above the valence-band top its energy is below zero, so it would form until it had pushed the Fermi level back. No growth is in equilibrium with so unstable a crystal. Its own atoms' chemical potentials are on average 0.05 eV higher than those that are used, and one element's may be many times that, which would shift the formation energies, but not the levels.", "Only the nearest neighbours are listed, so longer bonds may be left out. HSE06 often makes so wide a gap too narrow, by a few tenths of an eV or, in the widest, by over 2 eV, so levels may lie further from one edge or both than is given, and one just inside the true gap may be missed. The edges' error also passes into the formation energies of charged states, and of those with a shallow or localised carrier."]}, "run_times": {"this_property": ["Our DFT code, r²SCAN single point, 5 runs: from 10 s (16 atoms, 54 k-points) to 24 s (64 atoms, 1 k-point, spin-polarised, charged cell) on 4 vCPUs (Intel Xeon), summing to 79 s.", "Our DFT code, HSE06 single point (16 atoms, 36 k-points): 36 s on 16 vCPUs (Intel Xeon).", "Our DFT code, r²SCAN single point with band energies (16 atoms, 108 k-points, bands at 4 k-points): 10 s on 4 vCPUs (AMD EPYC 9R45).", "Our DFT code, r²SCAN DFPT Γ-point phonons, permittivity and Born charges with their ground state (16 atoms, 54 k-points, further k-points of its own for the field's response): 78 s on 4 vCPUs (AMD EPYC 9R45).", "pydefect, finite-size charge corrections, 10 runs: 2 to 3 s each on 4 vCPUs, summing to 22 s.", "Its runs, timed or not, include those on the perfect crystal, and any on an element, but not those behind its hull of competing phases."]}}